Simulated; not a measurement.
{"formula": "Sc3ZrCo4", "space_group": "P4/mmm", "property": "orbital make-up of the electronic states", "method": {"name": "r²SCAN, with Löwdin's projections of the states", "program": "our DFT code", "known_error": "In our tests on 61 crystals, our DFT code and VASP agreed within 0.05 eV on a centre and 1 point on a share nine times in ten, but another choice of orbitals often changes a share by 10 to 60% of itself, and typically moves a centre by 0.1 eV, or by 0.3 for an early metal's d and 0.7 for a metal's p."}, "notes": ["Our DFT code projects the states on free atoms' orbitals, made orthogonal by Löwdin's method, and our own script averages over energy, so counts and shares are approximate.", "A shell's centre is the mean energy of the middle 80% of its filled states, over all its element's atoms, and its marks are the means around their 10% and 90% points. Its count includes its share of the bonds, so a formally empty shell has one too.", "Energies are from the Fermi level, and states are counted down to −12 eV, or −17 for Sc 3d and Zr 4d. A shell may have gaps between its marks, so its centre is a mean and needn't be a level. Weight in a distant band can pull a mark far out, and the centre too.", "Densities of states are of both spins, and are converged to about 5%, except beside narrow peaks and in dips. Those at the Fermi level are averaged over about 0.1 eV, so beside a steep edge they take in its tail.", "The rest of the states lies in shells that aren't named, such as most elements' outer s, or in no orbital, as between the atoms. Most metals' empty p shells aren't projected on, so their neighbours' counts and shares take in part of that weight.", "The d shell of Sc is wide enough to take in part of the neighbours' states, so its weight in the filled states and at the Fermi level can be too high.", "The remaining notes are on the crystal's structure and ground state.", "r²SCAN can give a metal moments that are too large, or that the real one lacks, and can choose the wrong order."], "values": {"filled_shells": {"Sc 3d": {"electrons_per_atom": 2.0, "centre_eV": -1.77, "lower_mark_eV": -3.4, "upper_mark_eV": -0.6}, "Zr 4d": {"electrons_per_atom": 3.3, "centre_eV": -2.21, "lower_mark_eV": -3.7, "upper_mark_eV": -0.7}, "Co 3d": {"electrons_per_atom": 7.9, "centre_eV": -1.8, "lower_mark_eV": -3.0, "upper_mark_eV": -0.8}}, "states_at_the_fermi_level_per_eV_per_atom": 0.37, "mean_states_per_eV_per_atom_in_ranges_from_the_fermi_level": {"−1.5 to 0 eV": 1.37, "−0.3 to 0 eV": 0.4, "0 to 0.3 eV": 0.36, "0 to 1.5 eV": 0.44}, "shares_at_the_fermi_level_percent": {"Sc 3d": 28, "Co 3d": 22, "Zr 4d": 15, "the rest": 35}, "states_at_the_fermi_level_per_eV_per_atom_of_its_element": {"Sc 3d": 0.28, "Zr 4d": 0.45, "Co 3d": 0.16}}, "structure": {"cell": {"a": 4.465, "c": 6.313}, "sites": [["Sc", "1a", 0, 0, 0], ["Sc", "1b", 0, 0, 0.5], ["Sc", "1c", 0.5, 0.5, 0], ["Zr", "1d", 0.5, 0.5, 0.5], ["Co", "4i", 0, 0.5, 0.2531]], "relaxed_in": "r²SCAN", "starting_structure": "a calculated one from the Alexandria database"}, "ground_state": {"method": "r²SCAN", "program": "our DFT code", "energy_above_hull_meV_per_atom": 0, "magnetic_order": "ferromagnetic"}, "notes_on_the_results": {"notes": ["Within 1.5 eV of the Fermi level the density of states, per eV and atom and averaged over about 0.1 eV, is highest (2.42) at the lower end of that range. Within 1.5 eV of the Fermi level it is lowest (0.33) at +0.50 eV."]}, "run_times": {"this_property": ["Our DFT code, r²SCAN single point with density of states (8 atoms, 384 k-points, 2,475-point k-mesh for the density of states, spin-polarised): 33 s on 16 vCPUs (AMD EPYC)."]}}